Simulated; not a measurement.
{"formula": "Cu", "space_group": "Fm-3m", "property": "the elastic constants, and the bulk, shear and Young's moduli", "method": {"name": "small strains, starting from the crystal as relaxed in optB86b-vdW", "program": "VASP 6.6.1", "run_in": "optB86b-vdW", "as_run": ["VASP strained the relaxed crystal, in optB86b-vdW."], "in_general": "The cell is strained slightly along each independent direction, its atoms are relaxed, and the elastic constants are read from the stresses, in the ground state's own method and magnetic order. The moduli are Hill's means for a dense polycrystal at 0 K. They say how a perfect crystal gives at first, and nothing of when it yields or breaks. Our DFT code, VASP or ABINIT gives the forces and stresses, and our own scripts fit the constants to them. Outside our DFT code they also relax the atoms, and they correct VASP's stress for its cutoff."}, "notes": ["VASP strained the relaxed crystal, in optB86b-vdW."], "structure": {"cell": {"a": 3.601}, "sites": [["Cu", "4a", 0, 0, 0]], "relaxed_in": "optB86b-vdW", "starting_structure": "a measured one from the Crystallography Open Database"}, "values": {"bulk_modulus_in_GPa": 151, "shear_modulus_in_GPa": 54, "Young's_modulus_in_GPa": 144}, "notes_on_the_results": {"notes": ["Elastic constants in GPa (atoms relaxed under strains of about 2%): C₁₁ = 188, C₁₂ = 132, C₄₄ = 83.1.", "A polycrystal, by Hill's mean: bulk modulus 151 GPa, shear modulus 53.8 GPa, Young's modulus 144 GPa, Poisson's ratio 0.34."]}, "run_times": {"this_calculation": ["The learned potential PET-OMat, finite-difference Hessian to precondition DFT's relaxation, 2 runs (1 atom): 1 s each on 4 vCPUs (AMD EPYC).", "VASP, optB86b-vdW relaxation in a fixed cell for the elastic constants, 2 runs (1 atom, 32×32×32 k-mesh, 1 step): 78 s to 1.8 min each on 16 vCPUs (Intel Xeon).", "Together these used 49 vCPU-minutes."]}}